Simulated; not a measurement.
{"formula": "RbAg3SeS", "space_group": "C2/m", "property": "refractive index and optical absorption", "method": {"name": "r²SCAN by independent particles, moved to HSE06's gap, without excitons, local fields, phonons or spin–orbit coupling", "program": "dft", "known_error": "In our tests on 54 crystals with direct gaps over 1.2 eV, it missed the refractive index measured below the gap by 3% on average, while Abbe numbers were about a quarter too high, and absorption near the edge was often only half the measured."}, "notes": ["The onsets share the error of HSE06's gap. In our tests on 80 compounds of Cu or Ag, HSE06 missed the measured gap by 0.35 eV on average, and was usually too narrow.", "The remaining notes are on the crystal's structure and ground state.", "r²SCAN puts Cu's and Ag's filled d levels too high, so such a compound's gap is typically 0.6 to 1.1 eV too narrow, and can close."], "caution": "Some of these results are doubtful; see the notes after them.", "structure": {"cell": {"a": 16.489, "b": 4.31, "c": 8.896, "beta": 113.82}, "sites": [["Rb", "4i", 0.128, 0, 0.0443], ["Ag", "4i", 0.0558, 0, 0.4004], ["Ag", "4i", 0.3132, 0, 0.5614], ["Ag", "4i", 0.4102, 0, 0.3493], ["Se", "4i", 0.1998, 0, 0.7014], ["S", "4i", 0.4783, 0, 0.7748]], "relaxed_in": "r²SCAN", "starting_structure": "a calculated one, made by putting other elements into a structure from the Materials Project or the Crystallography Open Database and relaxing it with the learned potential PET-OMat"}, "values": {"refractive_index_at_long_wavelengths": 2.65, "electronic_permittivity": 7.03, "refractive_index_at_589_nm": 2.77, "refractive_index_at_589_nm_by_polarisation": {"at 37° from a": 2.69, "along b": 2.79, "at 13° from c": 2.83}, "birefringence_at_long_wavelengths": 0.143, "birefringence_at_589_nm": 0.147, "abbe_number": null, "onset_of_direct_absorption_at_1_per_μm_eV": 0.97, "onset_above_band_gap_eV": 0.06, "onset_of_direct_absorption_at_10_per_μm_eV": 2.26, "direct_absorption_at_589_nm_per_μm": 7.8, "efficiency_of_an_ideal_solar_cell_0.5_μm_thick_by_direct_absorption_percent": 28.1}, "ground_state": {"method": "r²SCAN", "program": "dft", "energy_above_hull_meV_per_atom": 0, "magnetic_order": "none"}, "notes_on_the_results": {"notes": ["Every transition is moved up by 0.49 eV, which makes the least direct gap 0.92 eV, as in HSE06. That is also its band gap.", "The transition across r²SCAN's least direct gap, at Γ, is weak: its Kane energy 2|p|²/m is 0.86 eV, as a mean over polarisations. The first transition at that point whose mean Kane energy is 1 eV or more lies 0.58 eV higher.", "Some polarisation reaches 1 per μm at 0.92 eV, and at 1.44 eV all of them do, a spread of 0.52 eV. The first polarisation lies along b and the last perpendicular to the ab plane, 90° apart.", "Up to 8 eV, the mean ε₂, smoothed by 0.1 eV, has peaks of 6.7 at 4.4 eV and 7.2 at 5.9 eV.", "Light of 589 nm lies above the direct gap, so the index there is the real part of a complex one, which we haven't tested and which can change fast with the wavelength. The mean index doesn't rise from 656 nm to 486, where it is 2.78 and 2.70, so it has no Abbe number.", "Sunlight (AM1.5G) offers 52.1 mA/cm² above the band gap of 0.92 eV, of which a film 500 nm thick on a mirror, with no reflection at its front, absorbs 48.5. With only the radiative loss of a perfect absorber with that gap, a film's efficiency would be 28.1%. That is as uncertain as the absorption near the edge.", "The shift exceeds the gap that it corrects, so the strength of the absorption near the edge is uncertain."]}, "run_times": {"this_property": ["HSE06 single point with band energies (12 atoms, 60 k-points, bands at 3 k-points): 79 s on 16 vCPUs (Intel Xeon).", "HSE06 single point (12 atoms, 60 k-points): 57 s on 16 vCPUs (Intel Xeon).", "r²SCAN single point with independent-particle optics (12 atoms, 108 k-points, 142 bands, k·p interpolation between the k-points): 2.5 min on 4 vCPUs (Intel Xeon).", "r²SCAN single point with independent-particle optics (12 atoms, 108 k-points, 1 k-point for the optics, 16 empty bands): 68 s on 4 vCPUs (Intel Xeon).", "Together these used 51 vCPU-minutes."]}}